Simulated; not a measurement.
{"formula": "TiNi", "space_group": "Pm-3m", "property": "relaxed structure and ground state", "method": {"name": "r²SCAN+D4", "program": "dft", "in_general": "The crystal is relaxed with density functional theory in a plane-wave PAW code, using r²SCAN+D4, with spin. That is r²SCAN, a meta-GGA functional, with the D4 correction for dispersion forces. DFT starts from a learned potential's guess (PET-MAD or PET-OMat) where that lies near the starting structure, and from the starting structure too where the guess goes far. A few collinear magnetic orders are tried wherever a moment survives, and the relaxation keeps the starting symmetry unless such an order lowers it. All this is at 0 K, for perfectly ordered crystals, without zero-point energy, spin–orbit coupling or a Hubbard U. D4 adds an attraction between pairs of atoms, whose strength goes by their elements, their numbers of neighbours and their estimated charges, and a term for triples. For many elements the pairs' strength can change abruptly with the number of neighbours, which put steps of up to 40 meV per atom in the energies of their measured crystals as we scaled the cells. Such steps turned up with Be, Na, Mg, K, Ca, Cr, Mn, Fe, Co, Ni, Rb, Sr, Tc, Ru, Pd, In, Sn, Cs, Ba, Eu, Re, Os, Tl and Pb, though seldom with some of them. Smaller ones, of up to about 7 meV per atom, also turned up with some of the other elements, most often Mo and W."}, "notes": ["The dispersion term of r²SCAN+D4 can change abruptly with an atom's number of neighbours. As we scaled measured crystals' cells, this put steps of up to 12 meV per atom in the energies of some with Ni. We didn't check this crystal or its elements' references for such a step. One could make its cell and energy wrong."], "values": {"volume_Å3_per_atom": 13.26, "density_g_per_cm3": 6.67, "formation_energy_eV_per_atom": -0.321, "band_gap_eV": 0.0, "magnetic_order": "none"}, "structure": {"cell": {"a": 2.982}, "sites": [["Ti", "1a", 0, 0, 0], ["Ni", "1b", 0.5, 0.5, 0.5]], "relaxed_in": "r²SCAN+D4", "starting_structure": "a calculated one from the Materials Project", "before_relaxation": {"space_group": "Pm-3m", "cell": {"a": 2.988}, "sites": [["Ti", "1a", 0, 0, 0], ["Ni", "1b", 0.5, 0.5, 0.5]]}}, "notes_on_the_results": {"notes": ["Relaxed TiNi: space group Pm-3m, 2 atoms in the primitive cell, 13.26 Å³ per atom, 6.67 g/cm³", "Neighbours: Ti has 8 Ni at 2.58 Å and 6 Ti at 2.98 Å. Ni has 8 Ti at 2.58 Å and 6 Ni at 2.98 Å.", "Formation energy: −0.321 eV per atom, from ω-Ti (space group P6/mmm; r²SCAN+D4 puts this form 18 meV per atom lower than hcp Ti) and ferromagnetic fcc Ni (space group Fm-3m).", "Magnetism: no moments. No lower state came from starting with parallel or opposed spins. The first, coarse run had moments, which died in the relaxation.", "Band gap (r²SCAN+D4): none, so it is a metal. The density of states at the Fermi level, averaged over about 0.1 eV, is 1.23 per eV per atom."]}, "run_times": {"this_calculation": ["r²SCAN+D4 single point, 12 runs: from 1 s (2 atoms, 2,048 k-points, light settings) to 22 s (2 atoms, 2,048 k-points, spin-polarised, light settings) on 4 vCPUs, summing to 2.3 min.", "r²SCAN+D4 relaxation, 3 runs (2 atoms, 3 steps): from 16 s (8,788 k-points) to 41 s (3,456 k-points, spin-polarised) on 4 vCPUs, summing to 78 s.", "r²SCAN+D4 single point with band energies (2 atoms, 13×13×13 k-mesh, bands at 288 k-points): 3 s on 4 vCPUs (AMD EPYC).", "Together these used 14 vCPU-minutes."]}}